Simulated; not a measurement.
{"formula": "Ba3WO6", "space_group": "C2/m", "property": "Raman spectrum", "method": {"name": "harmonic modes at Γ, from force constants, Born charges and Raman tensors by perturbation theory in r²SCAN, with Placzek's formula for a powder's areas at 532 nm and 300 K, off resonance", "program": "The DFT code, with our own scripts for the modes, their symmetries and their areas", "known_error": "In our tests on 40 insulators, half of 110 measured Raman lines were met within 1.4%, and nine in ten within 7%; the line of largest area was the one that is measured strongest in 8 of 10 crystals (whose spectra we took from memory), and no efficiency was set against a measured one."}, "notes": ["Strongest means of largest area. Widths aren't calculated, and a narrow line may stand taller.", "Only a few kinds of bond are examined in naming a mode's motion, so it may also stretch others.", "Wavevectors q are in the reciprocal axes of the conventional cell.", "The values leave out spin–orbit coupling.", "The remaining notes are on the crystal's structure and ground state.", "In a wide-gap oxide of Ti, V, Nb, Ta, Mo or W, the gap in r²SCAN is typically 0 to 15% below the measured edge of absorption, by our tests."], "caution": "Some of these results are doubtful; see the notes after them.", "structure": {"cell": {"a": 10.536, "b": 6.11, "c": 6.317, "beta": 123.55}, "sites": [["Ba", "2a", 0, 0, 0], ["Ba", "4i", 0.2435, 0, 0.7283], ["W", "2d", 0, 0.5, 0.5], ["O", "4i", 0.2951, 0, 0.1988], ["O", "8j", 0.0583, 0.2774, 0.3519]], "relaxed_in": "r²SCAN", "starting_structure": "a calculated one from the Alexandria database"}, "values": {"lines_allowed_by_symmetry": 12, "strongest_line_cm-1": 792, "strongest_line_percent_of_area": 18, "strongest_line_efficiency_1e-9_per_cm_per_sr": 110, "total_efficiency_1e-9_per_cm_per_sr": 630, "lines": [{"frequency_cm-1": 71, "symmetry": "Bg", "area_percent_of_strongest": 14, "kinetic_energy_and_motion": "Ba 69%, O 31%"}, {"frequency_cm-1": 99, "symmetry": "Ag", "area_percent_of_strongest": 48, "kinetic_energy_and_motion": "Ba 100%"}, {"frequency_cm-1": 100, "symmetry": "Bg", "area_percent_of_strongest": 52, "kinetic_energy_and_motion": "O 97%; turns WO₆ groups"}, {"frequency_cm-1": 114, "symmetry": "Ag", "area_percent_of_strongest": 64, "kinetic_energy_and_motion": "Ba 100%"}, {"frequency_cm-1": 142, "symmetry": "Bg", "area_percent_of_strongest": 77, "kinetic_energy_and_motion": "O 72%, Ba 28%; turns WO₆ groups"}, {"frequency_cm-1": 217, "symmetry": "Ag", "area_percent_of_strongest": 15, "kinetic_energy_and_motion": "O 100%; turns WO₆ groups"}, {"frequency_cm-1": 399, "symmetry": "Bg", "area_percent_of_strongest": 51, "kinetic_energy_and_motion": "O 100%; bends WO₆ groups"}, {"frequency_cm-1": 402, "symmetry": "Ag", "area_percent_of_strongest": 58, "kinetic_energy_and_motion": "O 100%; bends WO₆ groups"}, {"frequency_cm-1": 421, "symmetry": "Ag", "area_percent_of_strongest": 55, "kinetic_energy_and_motion": "O 100%; bends WO₆ groups"}, {"frequency_cm-1": 550, "symmetry": "Ag", "area_percent_of_strongest": 15, "kinetic_energy_and_motion": "O 100%; stretches W–O antisymmetrically"}, {"frequency_cm-1": 559, "symmetry": "Bg", "area_percent_of_strongest": 5, "kinetic_energy_and_motion": "O 100%; stretches W–O antisymmetrically"}, {"frequency_cm-1": 792, "symmetry": "Ag", "area_percent_of_strongest": 100, "kinetic_energy_and_motion": "O 100%; stretches W–O symmetrically"}], "optical_modes_by_where_symmetry_allows_them": {"Raman": "7Ag + 5Bg", "infrared": "6Au + 9Bu"}, "mean_electronic_permittivity": 4.2}, "ground_state": {"method": "r²SCAN", "program": "dft", "energy_above_hull_meV_per_atom": 30, "magnetic_order": "none"}, "notes_on_the_results": {"notes": ["The line at 142 cm⁻¹ is 77% as strong as the strongest, so the calculation's error could make them change places.", "In the vibration at 792 cm⁻¹, with the largest move of an atom taken as 0.1 Å, the first-order changes of length include +0.09 to +0.10 Å for W–O (1.93 Å long) and −0.09 to −0.02 Å for Ba–O (2.58 to 2.76 Å long, and changing most at 2.58).", "For the three strongest lines, the sites with at least 15% of the kinetic energy are: O2 (70%) and O1 (30%) in the Ag line at 792 cm⁻¹; O2 (42%), O1 (30%) and Ba2 (28%) in the Bg line at 142 cm⁻¹; Ba2 (100%) in the Ag line at 114 cm⁻¹. An element's sites are numbered in the structure's order.", "Its harmonic spectrum, by frozen waves, has a mode of 41i cm⁻¹ at q = (0, 0, 1/2), so the crystal may distort at 0 K, and all of this is for the undistorted structure.", "The remaining notes are on the crystal's structure and ground state.", "The crystal lies 30 meV per atom above another structure of this formula, one built by analogy with a form of Sr₃WO₆, in space group P1."]}, "run_times": {"this_property": ["r²SCAN DFPT Γ-point phonons, permittivity and Born charges with their ground state (10 atoms, 48 k-points, further k-points of its own for the field's response): 24 s on 16 vCPUs (AMD EPYC).", "r²SCAN DFPT Raman tensors and χ⁽²⁾ with their ground state (10 atoms, 3×3×3 k-mesh, 5×5×5 k-mesh for the density and further k-points of its own for the field's response): 33 s on 16 vCPUs (AMD EPYC).", "Together these used 15 vCPU-minutes."]}}